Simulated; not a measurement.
{"formula": "C10H18O6", "space_group": "P2_1/c", "property": "refractive index and optical absorption", "method": {"name": "r²SCAN+rVV10 by independent particles, moved to HSE06's gap, without excitons, local fields, phonons or spin–orbit coupling", "program": "dft", "known_error": "In our tests on three crystals of molecules or rare-gas atoms the refractive index was 6 to 9% too high, partly because their relaxed cells are denser than the measured ones."}, "notes": ["The onsets rest on HSE06's gap, which is too narrow in such crystals, and leave out excitons, which lower a real edge and so take back much of that error, or reverse it. In our two tests, that gap lay 0.3 and 0.4 eV above the measured edge of absorption.", "Coordinates of k are in the reciprocal axes of the conventional cell.", "The remaining notes are on the crystal's structure and ground state.", "In a crystal of molecules, the gap in r²SCAN+rVV10 was typically 35 to 45% narrower than by G₀W₀ in our tests."], "values": {"refractive_index_at_long_wavelengths": 1.62, "electronic_permittivity": 2.64, "refractive_index_at_589_nm": 1.64, "refractive_index_at_589_nm_by_polarisation": {"at 16° from a": 1.62, "along b": 1.64, "at 11° from c": 1.65}, "birefringence_at_long_wavelengths": 0.027, "birefringence_at_589_nm": 0.027, "abbe_number": 78, "onset_of_direct_absorption_at_1_per_μm_eV": 7.13, "onset_above_band_gap_eV": 0.4, "onset_of_direct_absorption_at_10_per_μm_eV": 8.25, "direct_absorption_at_589_nm_per_μm": 0, "efficiency_of_an_ideal_solar_cell_0.5_μm_thick_by_direct_absorption_percent": 0.0}, "structure": {"cell": {"a": 6.375, "b": 5.828, "c": 14.382, "beta": 116.2}, "sites": [["C", "4e", 0.0603, 0.1631, 0.3423], ["C", "4e", 0.1316, 0.5171, 0.0135], ["C", "4e", 0.1591, 0.5422, 0.914], ["C", "4e", 0.1967, 0.7061, 0.1829], ["C", "4e", 0.2302, 0.7233, 0.0848], ["H", "4e", 0.0714, 0.1312, 0.2696], ["H", "4e", 0.0673, 0.6973, 0.8742], ["H", "4e", 0.1442, 0.6209, 0.5436], ["H", "4e", 0.2531, 0.6327, 0.7262], ["H", "4e", 0.2522, 0.142, 0.9599], ["H", "4e", 0.3018, 0.012, 0.8013], ["H", "4e", 0.3105, 0.1713, 0.6386], ["H", "4e", 0.3434, 0.5668, 0.9324], ["H", "4e", 0.4163, 0.74, 0.1053], ["O", "4e", 0.1928, 0.1313, 0.8848], ["O", "4e", 0.2587, 0.1879, 0.5641], ["O", "4e", 0.3402, 0.5216, 0.2437]], "relaxed_in": "r²SCAN+rVV10", "starting_structure": "a measured one from the Crystallography Open Database"}, "ground_state": {"method": "r²SCAN+rVV10", "program": "dft", "energy_above_hull_meV_per_atom": 147, "magnetic_order": "none"}, "notes_on_the_results": {"notes": ["Every transition is moved up by 1.23 eV, which makes the least direct gap 7.00 eV, as in HSE06. The band gap in HSE06 is 6.73 eV, and without phonons nothing is absorbed between the two.", "The transition across r²SCAN+rVV10's least direct gap, at the zone-boundary point k = (0.5, 0, 0), is weak: its Kane energy 2|p|²/m is 0.10 eV, as a mean over polarisations. The first transition at that point whose mean Kane energy is 1 eV or more lies 2.03 eV higher.", "Some polarisation reaches 1 per μm at 7.11 eV, and at 7.72 eV all of them do, a spread of 0.61 eV. The first polarisation lies at 8° from a and the last nearly perpendicular to the ab plane, 90° apart.", "The remaining notes are on the crystal's structure and ground state.", "Its volume ends 6% smaller than in the measured structure from which it began. The calculation leaves out thermal and zero-point expansion."]}, "run_times": {"this_property": ["HSE06 single point with band energies (68 atoms, 12 k-points, bands at 6 k-points): 25 s on 16 vCPUs (AMD EPYC).", "r²SCAN+rVV10 single point with independent-particle optics (68 atoms, 40 k-points, 20-point k-mesh for the optics, 237 bands, k·p interpolation between the k-points): 45 s on 16 vCPUs (AMD EPYC).", "r²SCAN+rVV10 single point with independent-particle optics (68 atoms, 40 k-points, 1 k-point for the optics, 104 empty bands): 23 s on 16 vCPUs (AMD EPYC).", "Together these used 25 vCPU-minutes."]}}